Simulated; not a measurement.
{"formula": "Rb2Cr2TiTe6", "space_group": "C2/m", "property": "band gap", "method": {"name": "HSE06, without phonons or spin–orbit coupling", "program": "dft", "known_error": "In our tests on 44 magnetic insulators of 3d metals, HSE06 missed the measured gap, mostly an edge of absorption, by 0.7 eV on average, and was usually too wide."}, "notes": ["The least direct gap is taken within one spin.", "Spin–orbit coupling, which is left out, may narrow or close this gap.", "In our tests on 257 tellurides, it took 0.2 eV off the gap in the median, and up to 0.6.", "HSE06's band edges were sought on its k-mesh, at points where the ground state's bands lie at or near their edges, and where its own levels pointed to a narrower gap. So a place that symmetry doesn't fix is usually taken from those bands, and is only rough.", "HSE06 can open a false gap in a magnetic chalcogenide, pnictide or intermetallic compound of V, Cr, Fe, Co or Ni that is really a metal, or make a real gap far too wide: in one of our tests three times the measured one.", "HSE06 with spin–orbit coupling isn't set up here for magnets.", "Coordinates of k are in the reciprocal axes of the conventional cell.", "The remaining notes are on the crystal's structure and ground state.", "r²SCAN+rVV10 can give a metal moments that are too large, or that the real one lacks, and can choose the wrong order."], "caution": "The crystal's structure or ground state is in some doubt; see the notes after the results.", "structure": {"cell": {"a": 6.922, "b": 11.993, "c": 8.875, "beta": 104.81}, "sites": [["Rb", "4g", 0, 0.1649, 0], ["Cr", "4h", 0, 0.3321, 0.5], ["Ti", "2c", 0, 0, 0.5], ["Te", "4i", 0.281, 0, 0.321], ["Te", "8j", 0.2288, 0.1667, 0.679]], "relaxed_in": "r²SCAN+rVV10", "starting_structure": "a calculated one from the Alexandria database"}, "values": {"band_gap_eV": 0.47, "gap_type": "indirect", "valence_top_at": "Γ", "conduction_bottom_at": "near k = (0, 0.67, 0)", "least_direct_gap_eV": 0.6, "least_direct_gap_at": "Γ", "band_gap_with_spin_orbit_eV": null}, "ground_state": {"method": "r²SCAN+rVV10", "program": "dft", "energy_above_hull_meV_per_atom": 18, "band_gap_eV": 0.0, "band_gap_with_spin_orbit_eV": 0.0, "magnetic_order": "ferromagnetic", "kind_of_order_is_decided_in_this_method": false}, "notes_on_the_results": {"notes": ["Both edges belong to the majority spin.", "The remaining notes are on the crystal's structure and ground state.", "The magnetic order is undecided, since the lowest states are too close to rank with confidence.", "The ground state's bands, in r²SCAN+rVV10, touch or overlap only slightly, and that functional can close a real gap.", "Spin–orbit coupling takes the ground state's density of states at the Fermi level from 0.07 to 0.20 per eV per atom."]}, "run_times": {"this_property": ["HSE06 single point with band energies, 2 runs (11 atoms, 45 k-points, spin-polarised): 70 s (bands at 5 k-points) and 86 s (bands at 8 k-points) on 16 vCPUs (Intel Xeon).", "HSE06 single point with band energies (11 atoms, 45 k-points, bands at 8 k-points, spin-polarised): 81 s on 32 vCPUs (Intel Xeon).", "PBEsol+U single point, 6 runs (11 atoms, 12 k-points, spin-polarised): 6 to 23 s each on 4 vCPUs (Intel Xeon), summing to 69 s.", "PBEsol+U search for the lowest filling of the orbitals (11 atoms, 12 k-points, spin-polarised, light settings): 2.0 min on 4 vCPUs (Intel Xeon).", "Together these used 97 vCPU-minutes."]}}